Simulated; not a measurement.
{"formula": "HgTe", "space_group": "F-43m", "property": "the electronic and static permittivities, Born charges and optical vibrations at Γ", "method": {"name": "the dielectric response, starting from the crystal as relaxed in r²SCAN0", "program": "our DFT code", "as_run": ["Our DFT code calculated the response to a field and the vibrations at Γ by perturbation theory in r²SCAN0, for the relaxed crystal."], "in_general": "Perturbation theory gives the electronic permittivity and, except in most magnets, the Born charges. Where it can't take the ground state's functional, another stands in. Harmonic vibrations give the ions' part. Against measurements, r²SCAN's electronic permittivity was typically 5% off (HSE06's 2%), at worst 31% high or 66% low, and the top frequency 3%. Across 120 crystals, r²SCAN's static permittivity was typically 4% off below 20, and 21% above. Our DFT code gives the electrons' response and force constants. A repeat uses VASP. Our own scripts take slopes where runs give only forces or Berry phases, impose symmetry and sum rules, find the modes, and apply Gonze and Lee's formulas."}, "notes": ["Our DFT code calculated the response to a field and the vibrations at Γ by perturbation theory in r²SCAN0, for the relaxed crystal."], "caution": "Some of these results are doubtful; see the notes after them.", "values": {"electronic_permittivity": null, "static_permittivity": null, "refractive_index": null, "birefringence": null, "lowest_optical_vibration_at_Γ_in_cm⁻¹": null, "highest_vibration_at_Γ_without_the_longitudinal_shift_in_cm⁻¹": null, "highest_vibration_at_Γ_with_the_longitudinal_shift_in_cm⁻¹": null}, "structure": {"cell": {"a": 6.519}, "sites": [["Hg", "4a", 0, 0, 0], ["Te", "4c", 0.25, 0.25, 0.25]], "relaxed_in": "r²SCAN0", "starting_structure": "a measured one from the Crystallography Open Database"}, "notes_on_the_results": {"notes": ["This tool's values are printed only as calculated, and are too unsure to count as results. The response to a field didn't converge with the k-points of our usual mesh, nor with those of a finer one.", "Electronic permittivity ε∞, with the ions held: 11.33. Well below the gap and above the vibrations, the mean gives a refractive index of 3.366.", "Born charges in e, as means over directions: Hg +3.18, Te −3.18.", "Static permittivity, with the ions free and the cell held: 19.8. The ions' part comes from the vibration at 105 cm⁻¹, whose kinetic energy is 61% Te and 39% Hg.", "Optical vibrations at Γ, without the longitudinal shift, in cm⁻¹: 105* (×3). Those marked * are infrared-active. With the field that a long polar wave brings, the highest frequency in any direction is 138 cm⁻¹."], "on_the_method": {"caveats": ["This tool's values are printed only as calculated, and are too unsure to count as results."]}}, "run_times": {"this_calculation": ["Our DFT code, r²SCAN0 DFPT Γ-point phonons with their ground state (2 atoms, 8×8×8 k-mesh): 55 s on 32 vCPUs (AMD EPYC).", "Our DFT code, r²SCAN0 single point (2 atoms, 5×5×5 k-mesh): 6 s on 16 vCPUs (AMD EPYC).", "Our DFT code, r²SCAN0 DFPT permittivity and Born charges with their ground state (2 atoms, 5×5×5 k-mesh): 95 s on 16 vCPUs (Intel Xeon).", "Our DFT code, r²SCAN0 DFPT permittivity and Born charges with their ground state (2 atoms, 432 k-points): 65 s on 32 vCPUs (Intel Xeon).", "Together these used 91 vCPU-minutes."]}}